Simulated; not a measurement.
{"formula": "Rh3Ga", "space_group": "Imm2", "property": "Bader charges", "method": {"name": "r²SCAN, with Bader's analysis of the density", "program": "our DFT code", "known_error": "In our tests on over 100 crystals, our DFT code's and VASP's mean charges of an element differed by 0.01 e in the median, and by about 0.3 e at most, in perchlorates, where our DFT code's match a calculation with all the electrons."}, "notes": ["A Bader charge is not an oxidation state: in a salt it's usually smaller, and in an alloy it also counts how the atoms share the space.", "Our own script averages the atoms' charges, and gives any maximum of the density on a bond between two like atoms of a non-metal or metalloid to those atoms.", "Electrons between the atoms, as in an electride, count as an atom's unless the density has a maximum there."], "values": {"mean_charges_e": {"Rh": -0.21, "Ga": 0.63}, "mean_basin_volumes_Å3": {"Rh": 14.7, "Ga": 11.0}}, "structure": {"cell": {"a": 2.754, "b": 8.584, "c": 4.655}, "sites": [["Rh", "2a", 0, 0, 0], ["Rh", "4d", 0, 0.244, 0.3436], ["Ga", "2b", 0, 0.5, 0.0067]], "relaxed_in": "r²SCAN", "starting_structure": "a calculated one from the Alexandria database"}, "ground_state": {"method": "r²SCAN", "program": "our DFT code", "energy_above_hull_meV_per_atom": 68, "magnetic_order": "none"}, "notes_on_the_results": {"notes": ["The remaining notes are on the crystal's structure and ground state.", "Another structure of this formula, one from the Materials Project in space group I4/mmm, lies 53 meV per atom below the crystal."]}, "run_times": {"this_property": ["Our DFT code, r²SCAN single point with Bader charges (4 atoms, 3,888 k-points): 22 s on 4 vCPUs (AMD EPYC)."]}}